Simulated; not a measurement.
{"formula": "FeCo7", "space_group": "P4/mmm", "property": "optical response and colour of a metal", "method": {"name": "r²SCAN", "program": "dft", "known_error": "In our tests on 21 metals, its reflectance near 633 nm missed the measured one by 4 percentage points in the median, but by 19 to 28 in copper, TiN and AuAl₂, and in an earlier test by 38 in VN."}, "notes": ["The spectrum is that of independent particles, without local fields or spin–orbit coupling. The free electrons' damping isn't calculated, but taken as 0.1 eV. The transitions between bands are smeared by 0.1 eV, and their lifetimes, which would smooth peaks and dips, are left out.", "A reflectance is a flat surface's at normal incidence, and the colour is that of its mirror reflection in daylight. They and ε are means over polarisations. The film is free-standing and has that mean ε, and the sunlight is AM1.5G. The sphere is far smaller than the wavelength, and a value for a range is a mean over photon energy. The dip is the lowest clear local minimum from 390 to 750 nm, and its place is only rough.", "These are the figures of the magnetic order that is given, and can change much with that order. The plasma energy and colour can be far off if the moments are false.", "The lowest plasmon is taken as the first energy at which ε₁ rises through zero with an ε₂ under 2, or under 5 if that zero is sharp. The strongest peak of energy loss can lie far higher. Over 8 eV ε₁ often grazes zero, so the plasmon can be many eV wide, and another zero could have counted. Its energy hasn't been tested against measurement.", "The remaining notes are on the crystal's structure and ground state.", "r²SCAN puts the magnetic metals Cr, Fe and Co too low in energy beside many of their compounds, so one that has been made can seem unstable, most of all where that element is among its competing phases.", "r²SCAN can give a metal moments that are too large, or that the real one lacks, and can choose the wrong order."], "structure": {"cell": {"a": 3.517, "c": 7.081}, "sites": [["Fe", "1a", 0, 0, 0], ["Co", "1b", 0, 0, 0.5], ["Co", "1c", 0.5, 0.5, 0], ["Co", "1d", 0.5, 0.5, 0.5], ["Co", "4i", 0, 0.5, 0.2549]], "relaxed_in": "r²SCAN", "starting_structure": "a calculated one from the Alexandria database"}, "values": {"unscreened_plasma_energy_of_free_electrons_eV": 7.33, "least_unscreened_plasma_energy_over_polarisations_eV": 7.21, "polarisation_of_plasmon_and_onset": "none, as they are those of the mean ε", "lowest_plasmon_eV": 12.05, "interband_onset_eV": null, "reflectance_percent": {"450 nm": 54, "550 nm": 64, "633 nm": 64, "650 nm": 64}, "permittivity_at_633_nm": {"ε1": -8.6, "ε2": 24}, "dip_in_reflectance": {"wavelength_nm": 430, "reflectance_percent": 53}, "interband_ε2": {"0.5 eV": 35, "0.75 eV": 31, "1 eV": 27, "1.25 eV": 23, "1.5 eV": 21, "2 eV": 23, "3 eV": 16, "5 eV": 4.3}, "plasmonic_quality_−ε1/ε2_at_633_nm": 0.36, "colour_CIELAB": {"L*": 84, "a*": -2, "b*": 8, "C*": 8}, "sunlight_absorbed_by_an_opaque_piece_percent": 31, "daylight_through_a_10_nm_film_percent": 21, "width_of_hyperbolic_range_eV": 0.0, "absorption_of_a_small_sphere_in_water_um2_per_um3": {"400 to 700 nm": 15, "700 to 1350 nm": 4.3}, "mean_interband_ε2_from_800_to_2500_nm": 27}, "ground_state": {"method": "r²SCAN", "program": "dft", "energy_above_hull_meV_per_atom": 48, "magnetic_order": "ferromagnetic"}, "notes_on_the_results": {"notes": ["The free electrons' plasma energy is 7.33 eV (7.4 across c and 7.2 along c). With the transitions between bands, the lowest plasmon lies at 12.05 eV, where the mean ε₁ rises through zero and ε₂, with the free electrons' part, is 1.7.", "Up to 8 eV, the mean ε₂ of the transitions between bands has a local peak of 5.3 at 7.4 eV. It is already over 1 at 0.3 eV, the lowest energy that is looked at, so no onset is given. A clear window, in which it stays under 1 just above the plasmon, is looked for only where the plasmon lies under 5 eV.", "The absorption of a small sphere of it in water has no strong, clear peak between 0.5 and 5 eV, but rises to 119 μm² per μm³ by 5 eV. The sphere's plasmon needs ε₁ near −3.5 and a small ε₂."]}, "run_times": {"this_property": ["r²SCAN single point with independent-particle optics (8 atoms, 980 k-points, 245-point k-mesh for the optics, 148 bands, k·p interpolation between the k-points, spin-polarised): 7.3 min on 4 vCPUs (Intel Xeon)."]}}